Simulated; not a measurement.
{"formula": "Ce3W2N6", "space_group": "I4/mmm", "property": "electric field gradients and quadrupole couplings", "method": {"name": "r²SCAN", "program": "dft", "known_error": "In our tests on 74 crystals, none a known magnet or with a U, 83 quadrupole couplings lay typically 10% from the measured ones, but small ones can be far off, and in four salts with nearly degenerate d orbitals Fe's Mössbauer splittings were mostly 1.6 to 3 times too large."}, "notes": ["The gradients are for atoms at rest. Vzz is the tensor's principal value of largest size. A coupling is the size of eQVzz/h, for the isotope's tabulated quadrupole moment Q (Stone, IAEA, INDC(NDS)-0833, 2021). A site's number counts its element's sites in the structure's order.", "Spin–orbit coupling is left out, which can move the gradients at and beside Ce and W. In our tests it moved some heavy elements' by next to nothing, and Bi's in Bi₂Se₃ by over half.", "We haven't compared a gradient at W with measurement, so the known error doesn't cover it.", "The remaining notes are on the crystal's structure and ground state.", "r²SCAN leaves the 4f electron of trivalent Ce at the Fermi level, which can make an insulator a metal. A partly filled 4f shell has several states in r²SCAN, and a calculation can end in one that is up to 0.1 eV per atom above the lowest.", "r²SCAN can give a metal moments that are too large, or that the real one lacks, and can choose the wrong order."], "caution": "Some of these results are doubtful; see the notes after them.", "values": {"sites": {"Ce1": {"Vzz_1e21_V_per_m2": null}, "Ce2": {"Vzz_1e21_V_per_m2": null}, "W": {"Vzz_1e21_V_per_m2": 36.1, "asymmetry": 0.0}, "N1": {"Vzz_1e21_V_per_m2": -1.78, "asymmetry": 0.11, "Vzz_axis": "along c (towards a neighbouring W)", "isotope": "14N", "quadrupole_coupling_size_MHz": 0.88, "highest_NQR_line_MHz": 0.684}, "N2": {"Vzz_1e21_V_per_m2": 2.46, "asymmetry": 0.64, "Vzz_axis": "along c", "isotope": "14N", "quadrupole_coupling_size_MHz": 1.21, "highest_NQR_line_MHz": 1.1}}}, "structure": {"cell": {"a": 3.971, "c": 19.449}, "sites": [["Ce", "2a", 0, 0, 0], ["Ce", "4e", 0, 0, 0.1818], ["W", "4e", 0, 0, 0.4025], ["N", "4e", 0, 0, 0.3012], ["N", "8g", 0, 0.5, 0.0873]], "relaxed_in": "r²SCAN", "starting_structure": "a calculated one, made by putting other elements into a structure from the Materials Project or the Crystallography Open Database and relaxing it with the learned potential PET-OMat"}, "ground_state": {"method": "r²SCAN", "program": "dft", "energy_above_hull_meV_per_atom": 0, "magnetic_order": "antiferromagnetic"}, "notes_on_the_results": {"notes": ["In 10²¹ V/m², Vzz comes out as +2.33 (asymmetry 0.96) at Ce1 and −16.1 (asymmetry 0.02) at Ce2. That isn't given as a value, since the f shell may be partly filled, and this calculation can't be relied on for which of its orbitals are filled.", "By Löwdin's projections, N1's p orbital along the axis of Vzz holds 1.36 electrons, and the two across it 1.36 each on average; N2's p orbital along the axis of Vzz holds 1.34 electrons, and the two across it 1.41 each on average. These counts move charge from anions to cations, so they compare only between sites with like neighbours, and to about 0.03 electron. In our tests an imbalance of under 0.2 electron followed the gradient poorly.", "At W, a coarser mesh of k-points may change the gradient by up to a quarter, or by 0.04 × 10²¹ V/m² where it is small.", "The gradients are those of the magnetic state, whose order, uneven filling of the orbitals or slight distortion can give a site a gradient or an asymmetry that the structure's symmetry forbids. Where it makes a site's atoms differ, the largest is given. Vzz runs from +2.29 to +2.46 at N2. An NQR line leaves out the hyperfine field of that order, which would split it.", "Where the asymmetry is near 1, Vzz's sign and axis say little.", "The remaining notes are on the crystal's structure and ground state.", "In its magnetic order, a distortion strains the crystal by up to 0.3% and shifts atoms by up to 0.04 Å, which is averaged out in the structure that is given.", "Spin–orbit coupling takes the ground state's density of states at the Fermi level from 0.45 to 0.54 per eV per atom."]}, "run_times": {"this_property": ["r²SCAN single point with electric field gradients, 2 runs (22 atoms, spin-polarised): 3.1 min (360 k-points) and 7.6 min (756 k-points) on 16 vCPUs (Intel Xeon).", "r²SCAN single point (22 atoms, 400 k-points, spin-polarised): 5.0 min on 16 vCPUs (Intel Xeon).", "Together these used 4.2 vCPU-hours."]}}